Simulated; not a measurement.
{"formula": "InGaO3", "space_group": "P6_3/mmc", "property": "vacancy", "of": {"defect": "O vacancy", "site": ["O", "4f", "1/3", "2/3", 0.0875], "charge": 0}, "method": {"name": "r²SCAN supercell, relaxed in a fixed cell", "program": "dft", "known_error": "In 25 pure metals the vacancy's energy was 0.3 eV from the measured one on average and up to 1.1 eV off, and O's in twelve oxides 0.8 eV and up to 1.9; no alloy or metallic compound was checked, and of magnetic compounds only two oxides, whose O vacancies were 0.3 and 0.9 eV too high."}, "notes": ["It is in a supercell of 90 atoms that repeats every 10.0 Å.", "In the compound the chemical potential of O is at most its element's, and wherever it is lower, the vacancy costs less by as much.", "Only the neutral defect was calculated, though in a crystal with a gap a charged one may cost less.", "An element's sites are numbered in the order in which the structure lists them.", "The remaining notes are on the crystal's structure and ground state.", "The gap of an oxide of Zn, Cd, In or tetravalent Sn in r²SCAN is often half the real one."], "values": {"formation_energy_with_its_atom_put_in_its_element_eV": 4.66, "the_same_with_no_atom_moved_eV": 4.84, "element_as": "O₂ molecules", "change_of_net_moment_muB": 0.0}, "structure": {"cell": {"a": 3.321, "c": 12.046}, "sites": [["In", "2a", 0, 0, 0], ["Ga", "2c", "1/3", "2/3", 0.25], ["O", "2b", 0, 0, 0.25], ["O", "4f", "1/3", "2/3", 0.0875]], "relaxed_in": "r²SCAN", "starting_structure": "a measured one from the Crystallography Open Database"}, "ground_state": {"method": "r²SCAN", "program": "dft", "energy_above_hull_meV_per_atom": 0, "magnetic_order": "none"}, "notes_on_the_results": {"notes": ["Of the sites that DFT relaxed, the cheapest is O2.", "Relaxing moves the nearest atoms: 1 Ga by 0.22 Å outwards; 3 In by 0.10 Å inwards on average.", "The crystal's gap in r²SCAN is 2.22 eV, and the vacancy leaves 2.0 electrons in levels about 0.3 eV under the conduction band. In so small a cell, the vacancy's energy can lie 0.5 eV from a lone one's.", "A learned potential (PET-OMat) gave DFT its first guesses, and found no other low minimum by pushing the atoms around this vacancy. Also relaxed: O1, 0.06 eV higher (its largest move is Ga's 0.09 Å and its highest filled level lies about 1.4 eV above the valence band)."]}, "run_times": {"this_property": ["The learned potential PET-OMat, relaxations of a supercell with a vacancy (89 atoms, 2 defect positions): 29 s on 16 vCPUs (Intel Xeon).", "r²SCAN relaxation in a fixed cell, 3 runs (2×2×2 k-mesh): from 47 s (89 atoms, 4 steps) to 75 s (89 atoms, 6 steps) on 16 vCPUs (AMD EPYC), summing to 3.0 min.", "r²SCAN single point, 6 runs (89 atoms): from 37 s to 91 s (both of those: 2×2×2 k-mesh, spin-polarised) on 16 vCPUs (AMD EPYC), summing to 5.2 min.", "r²SCAN single point, 4 runs: from 2 s (10 atoms, 243 k-points) to 34 s (89 atoms, 2×2×2 k-mesh) on 4 vCPUs (AMD EPYC), summing to 72 s.", "Together these used 2.4 vCPU-hours.", "Its runs, timed or not, include those on the perfect crystal, but not any shared ones behind its element's energy."]}}